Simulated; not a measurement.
{"formula": "Hf2ON2", "space_group": "P1", "property": "band gap", "method": {"name": "HSE06, without phonons or spin–orbit coupling, but for the values that name the coupling", "program": "dft", "known_error": "In our tests on 150 semiconductors to which it gave 1 to 4 eV, HSE06 missed the measured gap by 0.3 eV on average, and was up to about 1 eV too narrow in ionic ones."}, "notes": ["The change that spin–orbit coupling makes to the gap is from HSE06 made self-consistent with it."], "values": {"band_gap_eV": 3.28, "gap_type": "direct", "valence_top_at": "Γ", "conduction_bottom_at": "Γ", "least_direct_gap_eV": 3.28, "band_gap_with_spin_orbit_eV": 3.26, "gap_type_with_spin_orbit": "indirect, but nearly direct", "least_direct_gap_with_spin_orbit_eV": 3.28}, "structure": {"cell": {"a": 8.68, "b": 8.699, "c": 8.702, "alpha": 109.4, "beta": 109.34, "gamma": 109.38}, "sites": [["Hf", "1a", 0, 0, 0], ["Hf", "1a", 0.0036, 0.5007, 0.494], ["Hf", "1a", 0.0397, 0.7189, 0.2423], ["Hf", "1a", 0.2177, 0.1825, 0.4525], ["Hf", "1a", 0.2495, 0.4742, 0.2205], ["Hf", "1a", 0.2624, 0.9663, 0.7083], ["Hf", "1a", 0.294, 0.761, 0.9692], ["Hf", "1a", 0.476, 0.2223, 0.1853], ["Hf", "1a", 0.5005, 0.9336, 0.4255], ["Hf", "1a", 0.5063, 0.4326, 0.9249], ["Hf", "1a", 0.534, 0.7139, 0.738], ["Hf", "1a", 0.7168, 0.6862, 0.4696], ["Hf", "1a", 0.7432, 0.4668, 0.7085], ["Hf", "1a", 0.7635, 0.9787, 0.2288], ["Hf", "1a", 0.7805, 0.2615, 0.961], ["Hf", "1a", 0.9569, 0.2112, 0.6705], ["O", "1a", 0.0237, 0.2269, 0.9377], ["O", "1a", 0.0252, 0.5035, 0.7599], ["O", "1a", 0.2002, 0.9518, 0.9351], ["O", "1a", 0.2138, 0.2047, 0.7316], ["O", "1a", 0.4893, 0.4854, 0.1729], ["O", "1a", 0.5147, 0.6969, 0.9882], ["O", "1a", 0.741, 0.0038, 0.9723], ["O", "1a", 0.982, 0.7464, 0.477], ["N", "1a", 0.0125, 0.4565, 0.2463], ["N", "1a", 0.2355, 0.6893, 0.1577], ["N", "1a", 0.2657, 0.2399, 0.2521], ["N", "1a", 0.2856, 0.7319, 0.7046], ["N", "1a", 0.296, 0.9809, 0.4868], ["N", "1a", 0.4753, 0.4363, 0.6694], ["N", "1a", 0.4766, 0.7018, 0.481], ["N", "1a", 0.5204, 0.1942, 0.9482], ["N", "1a", 0.5222, 0.0109, 0.2169], ["N", "1a", 0.7103, 0.1982, 0.6795], ["N", "1a", 0.7208, 0.4272, 0.4374], ["N", "1a", 0.7683, 0.9333, 0.4506], ["N", "1a", 0.7819, 0.5153, 0.9843], ["N", "1a", 0.8014, 0.7451, 0.7474], ["N", "1a", 0.9744, 0.921, 0.1943], ["N", "1a", 0.9922, 0.2426, 0.4457]], "relaxed_in": "r²SCAN", "starting_structure": "a calculated one from the Materials Project"}, "ground_state": {"method": "r²SCAN", "program": "dft", "energy_above_hull_meV_per_atom": 0, "band_gap_eV": 2.53, "band_gap_with_spin_orbit_eV": 2.52, "magnetic_order": "none"}, "run_times": {"this_property": ["HSE06 single point with band energies (40 atoms, 3×3×3 k-mesh, bands at 8 k-points): 2.5 min on 32 vCPUs (AMD EPYC).", "HSE06 single point with band energies (40 atoms, 8 k-points, bands at 1 k-point): 60 s on 16 vCPUs (AMD EPYC).", "HSE06+SOC single point with band energies (40 atoms, 8 k-points, bands at 1 k-point): 5.2 min on 32 vCPUs (AMD EPYC).", "Together these used 4.4 vCPU-hours."]}}